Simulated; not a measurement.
{"formula": "KPb2UCl8", "space_group": "P2/m", "property": "refractive index and optical absorption", "method": {"name": "r²SCAN+U by independent particles, moved to HSE06's gap, without excitons, local fields, phonons or spin–orbit coupling", "program": "dft", "known_error": "In our test on PbTe, whose gap spin–orbit coupling nearly closes, this method falsely made it a solar cell of 28% efficiency."}, "notes": ["In a magnet one shift for all transitions is crude, and those within an ion's own shell, which colour many such crystals, are missing. With Pb and uranium, spin–orbit coupling could lower the edge by anything from almost nothing to about 1.2 eV, and no value from this spectrum is corrected for that. If p, d or f levels of Pb and uranium form a band edge, spin–orbit coupling mixes them, which can brighten a weak or forbidden transition, though not one that parity forbids, and can shrink the spread between polarisations. r²SCAN+U misplaces the f levels of uranium, so the transitions from or to them are unreliable.", "Spin–orbit coupling, which is left out, splits a partly filled f shell, and may change the gap and this spectrum markedly.", "The onsets share the error of HSE06's gap. We have no test on such magnets, and in our tests on four magnetic dioxides of actinides HSE06 missed the measured gap by 0.3 eV on average.", "Coordinates of k are in the reciprocal axes of the conventional cell.", "The remaining notes are on the crystal's structure and ground state.", "The ground state's moments on uranium are the spins alone, without the orbital moments that spin–orbit coupling brings. The real moments on uranium, and their order, may be quite different, or they may vanish.", "Without spin–orbit coupling, the gap in r²SCAN+U of a compound of Pb, Bi or Po can be far wider than the real one, as it is in PbTe and Bi₂Te₃.", "With spin–orbit coupling a gap in r²SCAN+U is usually too narrow, so it needn't be nearer the real one than the gap without.", "r²SCAN+U can choose the wrong magnetic order, or give one to a crystal that really has none."], "caution": "Some of these results are doubtful; see the notes after them.", "values": {"refractive_index_at_long_wavelengths": 1.84, "electronic_permittivity": 3.38, "refractive_index_at_589_nm": 1.92, "refractive_index_at_589_nm_by_polarisation": {"at 44° from c": 1.88, "at 44° from a": 1.93, "along b": 1.94}, "birefringence_at_long_wavelengths": 0.053, "birefringence_at_589_nm": 0.064, "abbe_number": null, "onset_of_direct_absorption_at_1_per_μm_eV": 2.53, "onset_above_band_gap_eV": 0.41, "onset_of_direct_absorption_at_10_per_μm_eV": 5.26, "direct_absorption_at_589_nm_per_μm": 0, "efficiency_of_an_ideal_solar_cell_0.5_μm_thick_by_direct_absorption_percent": 12.5}, "structure": {"cell": {"a": 6.587, "b": 8.924, "c": 6.802, "beta": 90.54}, "sites": [["K", "1a", 0, 0, 0], ["Pb", "2l", 0.5, 0.2442, 0.5], ["U", "1b", 0, 0.5, 0], ["Cl", "2m", 0.2708, 0, 0.6365], ["Cl", "2n", 0.2463, 0.5, 0.667], ["Cl", "4o", 0.2414, 0.2736, 0.1539]], "relaxed_in": "r²SCAN+U (U = 1 eV on uranium)", "starting_structure": "a calculated one from the Alexandria database"}, "ground_state": {"method": "r²SCAN+U", "program": "dft", "energy_above_hull_meV_per_atom": 56, "magnetic_order": "ferromagnetic", "kind_of_order_is_decided_in_this_method": false}, "notes_on_the_results": {"notes": ["Spin–orbit coupling takes much of r²SCAN+U's gap, so this spectrum, which lacks it, may be far from the real one.", "Every transition is moved up by 0.55 eV, which makes the least direct gap 2.15 eV, as in HSE06. The band gap in HSE06 is 2.12 eV, and without phonons nothing is absorbed between the two.", "The transition across r²SCAN+U's least direct gap, at the zone-boundary point k = (0.5, 0, 0), is forbidden or nearly so: its Kane energy 2|p|²/m is under 0.01 eV. The first transition at that point whose mean Kane energy is 1 eV or more lies 2.84 eV higher.", "Direct absorption that is under 1 per μm, but can still matter in a thick piece, begins at the least direct gap of 2.15 eV.", "Some polarisation reaches 1 per μm at 2.27 eV, and at 2.64 eV all of them do, a spread of 0.36 eV. The first polarisation lies along b and the last along b, 0° apart. In between, the strongest absorption falls back to 0.97 per μm, at 2.43 eV.", "Up to 9 eV, the mean ε₂, smoothed by 0.1 eV, has peaks of 0.46 at 3.3 eV and 5.4 at 6.9 eV.", "The mean index rises by 0.0822 from 656 to 486 nm, for an Abbe number of 11.2, which doesn't count, since the crystal absorbs at or near those wavelengths.", "Sunlight (AM1.5G) offers 12.1 mA/cm² above the band gap of 2.12 eV, of which a film 500 nm thick on a mirror, with no reflection at its front, absorbs 7.5. With only the radiative loss of a perfect absorber with that gap, a film's efficiency would be 12.5%.", "The remaining notes are on the crystal's structure and ground state.", "The magnetic order is undecided, since the lowest states are too close to rank with confidence."]}, "run_times": {"this_property": ["HSE06 single point with band energies, 2 runs (12 atoms, 24 k-points, bands at 6 k-points, spin-polarised): 2.9 to 9.4 min each on 16 vCPUs.", "PBEsol+U single point, 2 runs (12 atoms, 8 k-points, spin-polarised): 19 to 58 s each on 4 vCPUs (Intel Xeon).", "PBEsol+U search for the lowest filling of the orbitals (12 atoms, 8 k-points, spin-polarised, light settings): 59 s on 4 vCPUs (Intel Xeon).", "r²SCAN+U single point with independent-particle optics, 2 runs (12 atoms, 96 k-points, spin-polarised): 1.8 min (1 k-point for the optics, 37 empty bands) and 9.7 min (81 empty bands, k·p interpolation between the k-points) on 16 vCPUs (Intel Xeon).", "Together these used 6.5 vCPU-hours."]}}